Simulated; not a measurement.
{"formula": "CH5B9Br5Cs", "space_group": "P4/nmm", "property": "surface energy and band edges", "of": {"face": "(0 0 1)", "termination": "half a plane of Cs, with Br at 0.08 Å beneath it as cut"}, "method": {"name": "r²SCAN+rVV10 on a slab, with HSE06 for the band edges that are marked so", "program": "dft", "known_error": "In our tests on ten faces, ionisation energies were on average 0.4 eV off in HSE06 and 0.8 in r²SCAN, and up to 1.1 and 1.7 too low (MgO), and seven faces' affinities 0.3 and 0.4 eV off on average, and up to 0.9 and 1.2; the surface energy is untested."}, "notes": ["Layers, chains or molecules can stay where the learned potential left them, with forces under the limit, so the outer atoms' moves are unsure.", "The cut leaves half of one plane on each side, and a face that ends in a whole plane can have very different values.", "The cut breaks 17.1 Cs–Br (3.79 to 4.19 Å) bonds per nm², for the two new faces together.", "The slab is bare and stoichiometric. A learned potential (PET-OMat) chose its cut and starting positions, from which r²SCAN+rVV10 relaxed it, with its middle held. A reconstruction may have been missed.", "The remaining notes are on the crystal's structure and ground state.", "The gap in r²SCAN+rVV10 is typically 20 to 30% too narrow, by our tests."], "structure": {"origin_choice": 2, "cell": {"a": 8.376, "c": 10.393}, "sites": [["Cs", "2a", 0.75, 0.25, 0], ["B", "2c", 0.25, 0.25, 0.1943], ["B", "8i", 0.25, 0.0943, 0.4428], ["B", "8j", 0.1407, 0.1407, 0.2979], ["C", "2c", 0.25, 0.25, 0.5313], ["H", "2c", 0.25, 0.25, 0.6348], ["H", "8i", 0.25, 0.5356, 0.4875], ["Br", "2c", 0.25, 0.25, 0.0078], ["Br", "8j", 0.0134, 0.0134, 0.773]], "relaxed_in": "r²SCAN+rVV10", "starting_structure": "a measured one from the Crystallography Open Database", "slab": {"atoms": 126, "thickness_A": 31.2, "surface_cell": {"a": 8.38, "b": 8.38, "gamma": 90.0}}}, "values": {"surface_energy_J_per_m2": 0.24, "ionisation_energy_eV": 5.23, "electron_affinity_eV": 1.46, "ionisation_energy_hse06_eV": 5.7, "electron_affinity_hse06_eV": 1.19, "gap_at_face_eV": 3.76, "tensile_surface_stress_averaged_over_directions_N_per_m": 0.0, "outer_atoms_move_out_from_slab_middle_A": {"Cs": -0.5}}, "ground_state": {"method": "r²SCAN+rVV10", "program": "dft", "energy_above_hull_meV_per_atom": 52, "magnetic_order": "none"}, "notes_on_the_results": {"notes": ["Another cut of this face gives 0.11 J/m²."]}, "run_times": {"this_property": ["The learned potential PET-OMat, first guess at the structure, which DFT may not use (42 atoms): 10 s on 4 vCPUs (AMD EPYC).", "The learned potential PET-OMat, screening and relaxations of candidate slabs, 4 runs: from 3.5 min (at most 128 atoms, 1 face) to 15 min (at most 128 atoms, 10 faces) on 16 vCPUs, summing to 33 min.", "r²SCAN+rVV10 relaxation in a fixed cell, 8 runs (4 k-points, cell with vacuum): from 26 s (84 atoms, 5 steps) to 54 s (126 atoms, 6 steps) on 16 vCPUs (AMD EPYC), summing to 5.3 min.", "r²SCAN+rVV10 single point, 13 runs: from 9 s (42 atoms, 24 k-points) to 39 s (126 atoms, 6 k-points, cell with vacuum) on 16 vCPUs (AMD EPYC), summing to 5.1 min.", "r²SCAN+rVV10 single point (42 atoms, 18 k-points): 19 s on 4 vCPUs (AMD EPYC).", "r²SCAN+rVV10 single point (42 atoms, 3×3×3 k-mesh): 9 s on 16 vCPUs (AMD EPYC).", "r²SCAN+rVV10 single point with band energies, 5 runs: from 7 s (42 atoms, 18 k-points, bands at 1 k-point) to 89 s (126 atoms, 6 k-points, bands at 14 k-points, cell with vacuum) on 16 vCPUs (AMD EPYC), summing to 4.7 min.", "r²SCAN+rVV10 single point with band energies (42 atoms, 8 k-points, bands at 1 k-point): 19 s on 4 vCPUs (AMD EPYC).", "HSE06 single point with band energies (42 atoms, 8 k-points, bands at 1 k-point): 20 s on 16 vCPUs (AMD EPYC).", "HSE06 single point, 4 runs (84 atoms, cell with vacuum): from 54 s (2 k-points) to 87 s (4 k-points) on 16 vCPUs (AMD EPYC), summing to 4.8 min.", "Together these used 14 vCPU-hours.", "These runs were for 4 cuts of its faces together."]}}